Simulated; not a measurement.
{"formula": "ScP3O9", "space_group": "Cc", "property": "surface energy and band edges", "of": {"face": "(1 1 -2)", "terminations": ["O (out of PO), with ScO2 (out of ScO3) at 0.59 Å and O at 0.88 Å beneath it as cut", "O, with O (out of ScO3) at 0.16 Å, P (out of PO) at 0.83 Å and O at 1.00 Å beneath it as cut"]}, "method": {"name": "r²SCAN on a slab", "program": "dft"}, "notes": ["The cut isn't flat, but goes round some atoms.", "The cut breaks 5.5 Sc–O (2.07 to 2.11 Å) and 2.2 P–O (1.59 to 1.60 Å) bonds per nm², for the two new faces together.", "The slab's two sides differ, so its energy and stress are their means, and any pair of numbers is in the order of the terminations.", "The slab is bare and stoichiometric. A learned potential (PET-OMat) chose its cut.", "The remaining notes are on the crystal's structure and ground state.", "The gap in r²SCAN is typically 20 to 30% too narrow, by our tests."], "caution": "Some of these results are doubtful; see the notes after them.", "values": {"mean_surface_energy_J_per_m2": null, "ionisation_energy_eV": null, "electron_affinity_eV": null}, "structure": {"cell": {"a": 13.619, "b": 6.569, "c": 9.718, "beta": 127.13}, "sites": [["Sc", "4a", 0, 0.2358, 0], ["P", "4a", 0.1439, 0.1044, 0.829], ["P", "4a", 0.2417, 0.4329, 0.7285], ["P", "4a", 0.3543, 0.0851, 0.6691], ["O", "4a", 0.0397, 0.1228, 0.8393], ["O", "4a", 0.1285, 0.0444, 0.2018], ["O", "4a", 0.1536, 0.4182, 0.0952], ["O", "4a", 0.1709, 0.323, 0.7908], ["O", "4a", 0.2599, 0.2615, 0.6295], ["O", "4a", 0.2692, 0.067, 0.0145], ["O", "4a", 0.3621, 0.4905, 0.3824], ["O", "4a", 0.3974, 0.0217, 0.3318], ["O", "4a", 0.4488, 0.1678, 0.653]], "relaxed_in": "r²SCAN", "starting_structure": "a calculated one from the Materials Cloud three-dimensional crystals database, as copied in the data set Massive Atomic Diversity", "slab": {"atoms": 130, "thickness_A": 19.0, "surface_cell": {"a": 7.56, "b": 12.57, "gamma": 74.2}}}, "ground_state": {"method": "r²SCAN", "program": "dft", "energy_above_hull_meV_per_atom": 8, "magnetic_order": "none"}, "notes_on_the_results": {"notes": ["As cut, the slab has an electric field inside, from a polar cut or from charge that passes between its sides, and it wasn't relaxed. Another termination of this face needn't have one. Such a field tilts a slab's levels, and makes its energy depend on its thickness. So its figures are unreliable, and none is given as a value.", "The remaining notes are on the crystal's structure and ground state.", "The crystal lies 8 meV per atom above another structure of this formula, one from the Materials Project in space group I-43d."], "on_the_method": {"known_error": "None applies, since it gives no value."}}, "run_times": {"this_property": ["The learned potential PET-OMat, first guess at the structure, which DFT may not use (26 atoms): 10 s on 4 vCPUs (AMD EPYC).", "The learned potential PET-OMat, screening and relaxations of candidate slabs, 7 runs: from 2.6 min (at most 128 atoms, 1 face) to 16 min (at most 128 atoms, 12 faces) on 16 vCPUs, summing to 39 min.", "r²SCAN single point, 18 runs: from 22 s (78 atoms, 9 k-points, cell with vacuum) to 12 min (130 atoms, 36 k-points, cell with vacuum) on 16 vCPUs, summing to 65 min.", "r²SCAN single point, 6 runs (26 atoms): from 22 s to 59 s (both of those: 42 k-points) on 4 vCPUs, summing to 3.5 min.", "r²SCAN single point with band energies, 2 runs (26 atoms, bands at 1 k-point): 14 s (18 k-points) and 19 s (30 k-points) on 4 vCPUs (Intel Xeon).", "HSE06 single point with band energies (26 atoms, 18 k-points, bands at 2 k-points): 23 s on 16 vCPUs (AMD EPYC).", "Together these used 28 vCPU-hours.", "These runs were for 6 cuts of its faces together."]}}